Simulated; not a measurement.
{"formula": "Ba2Tb2Co4O11", "space_group": "P2", "property": "magnetic moments under pressure", "method": {"name": "r²SCAN+U (U = 2.3 eV on Co), from cells of slightly less and more volume with the shape and atoms relaxed, at 0 K", "program": "our DFT code", "known_error": "In our tests of r²SCAN on three strongly magnetic metals, the net moment's fall with pressure was within 12% of the measured one in two of them, but three times too small in YFe₂, and in 29 crystals whose d ln m/d ln V was 1 or more, another meta-GGA found no magnetic order in half, and typically differed by a factor of two in the rest; none of those tests used our PAW files with 4f in the core."}, "notes": ["The remaining notes are on the crystal's structure and ground state.", "Tb is calculated as trivalent, with its 4f electrons held in the core, so their moment and levels are left out. Its PAW file is pslibrary's, regenerated with an added f projector that was set by agreement with VASP.", "r²SCAN+U can choose the wrong magnetic order, or give one to a crystal that really has none.", "With a U, an order of the d orbitals can distort a crystal far more than it really does."], "caution": "The crystal's structure or ground state is in some doubt; see the notes after the results.", "structure": {"cell": {"a": 7.566, "b": 3.828, "c": 15.737, "beta": 90.6}, "sites": [["Ba", "2e", 0.0029, 0, 0.373], ["Ba", "2e", 0.0049, 0.9975, 0.1256], ["Tb", "2e", 0.4929, 0.9995, 0.387], ["Tb", "2e", 0.4976, 0.9978, 0.8859], ["Co", "2e", 0.2522, 0.4996, 0.5011], ["Co", "2e", 0.253, 0.4967, 0.0002], ["Co", "2e", 0.2557, 0.4984, 0.7497], ["Co", "2e", 0.2699, 0.4938, 0.25], ["O", "1a", 0, 0.4995, 0], ["O", "1b", 0, 0.5022, 0.5], ["O", "1c", 0.5, 0.4938, 0], ["O", "1d", 0.5, 0.4992, 0.5], ["O", "2e", 0.0038, 0.5025, 0.7506], ["O", "2e", 0.2756, 0.9968, 0.9988], ["O", "2e", 0.2757, 0.9992, 0.5016], ["O", "2e", 0.292, 0.4945, 0.3689], ["O", "2e", 0.2973, 0.497, 0.8664], ["O", "2e", 0.3038, 0.9985, 0.7532], ["O", "2e", 0.3047, 0.4975, 0.1334], ["O", "2e", 0.3133, 0.4989, 0.6371], ["O", "2e", 0.3223, 0.9995, 0.2515]], "relaxed_in": "r²SCAN+U (U = 2.3 eV on Co)", "starting_structure": "a measured one from the Crystallography Open Database"}, "values": {"log_moment_slope_with_log_volume": 0.45, "hydrostatic_bulk_modulus_GPa": 151}, "ground_state": {"method": "r²SCAN+U", "program": "our DFT code", "energy_above_hull_meV_per_atom": 63, "magnetic_order_without_4f_moments": "ferrimagnetic"}, "notes_on_the_results": {"notes": ["With 2% less and more volume (steps of 0.02 in ln V), and the shape and atoms relaxed, in the same magnetic order, the pressure changes by +3.17 and −2.86 GPa, which is a bulk modulus of 151 GPa. Each 1% of volume changes a by 0.42%, b by 0.24% and c by 0.34%, and the angles too.", "The integral of the spin density's size, which is 0.56 μB per atom, changes by −0.90% when squeezed and by +0.90% when stretched, so d ln m/d ln V is 0.45. The net moment changes by +0.021 and −0.014 μB per formula unit.", "The remaining notes are on the crystal's structure and ground state.", "The crystal's structure is within 0.1 Å of space group P2/m.", "The crystal's relaxation began in space group Pmmm with 19 atoms in the primitive cell, and didn't keep that symmetry.", "The crystal comes out as a metal with its U, which suits insulators: a U favours moments, and an order of charges or orbitals that would open a gap can be missed."]}, "run_times": {"this_property": ["Our DFT code, r²SCAN+U relaxation in a fixed cell, 7 runs (38 atoms, 200 k-points, spin-polarised): from 9.7 min (4 steps) to 30 min (7 steps) on 16 vCPUs, summing to 2.1 h."]}}